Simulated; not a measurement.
{"formula": "Fe0.5Pb0.5Pt3", "space_group": "Pm-3m", "property": "random alloy", "of": {"alloy": "Fe1-xPbxPt3", "x": 0.5}, "method": {"name": "r²SCAN on a special quasirandom cell of 64 atoms, at 0 K and without the entropy of mixing", "program": "The DFT code, and icet 4.0 for the arrangement", "known_error": "We have no test on such alloys, and in our tests on eight alloys of two metals, the mixing energy missed the measured or fitted one by 17 meV per atom on average, and by 48 in Cu–Au."}, "notes": ["In our tests on metals, r²SCAN made strong magnets' moments 14% too large on average, and gave moments to many that have no magnetic order, which can also shift a mixing energy.", "The distances are means over each shared site's 12 nearest atoms.", "The formation energy is relative to ferromagnetic bcc Fe, fcc Pb and fcc Pt.", "r²SCAN puts the magnetic metals Cr, Fe and Co too low in energy beside many of their compounds, so one that has been made can seem unstable, most of all where that element is among its competing phases. In our tests, the formation energies of CoSb, Co₂P, Zr₂Co, HfCo₂, FeGe, FeSi and Cr₃Si lay about 0.1 to 0.2 eV per atom above measured ones, but those of Pt's alloys with Cr or Fe (CrPt₃, FePt, FePt₃ and Fe₃Pt) lay about as far below."], "values": {"mixing_energy_meV_per_atom": 20.4, "interaction_parameter_eV_per_shared_site": 0.327, "formation_energy_eV_per_atom": -0.188, "net_spin_moment_μB_per_atom": 0.0, "mean_sizes_of_spin_moments_in_atomic_spheres_μB": {"Fe": 3.68, "Pt": 0.08}, "density_g_per_cm3": 18.64, "volume_Å3_per_atom": 15.96, "volume_above_vegards_law_percent": 0.6, "mean_nearest_neighbour_distances_Å": {"Fe–Pt": 2.77, "Pb–Pt": 2.88}}, "structure": {"cell": {"a": 3.997}, "sites": [[{"Fe": 0.5, "Pb": 0.5}, "1a", 0, 0, 0], ["Pt", "3c", 0, 0.5, 0.5]], "relaxed_in": "r²SCAN", "starting_structure": "one between the relaxed FePt3 and Pt3Pb, both begun in the structure of FePt3, which is a measured one from the Crystallography Open Database"}, "ground_state": {"method": "r²SCAN", "program": "dft", "energy_above_hull_meV_per_atom": 58}, "notes_on_the_results": {"notes": ["Among measured and predicted phases the hull is of FePt5 (Cmmm) and PtPb (P6_3/mmc), and lies 38 meV per atom below the end members in this structure, from which the mixing energy is taken.", "The mixing energy takes the end members on the cell's own k-points, and would be 20.7 meV per atom with them on their usual meshes. In our tests on small cells of metals, the k-points left errors of up to 4 meV per atom in the mixing energy.", "The cell's spins were started in the antiferromagnetic order that was found for FePt3. No other start was tried, so a lower state may exist, and a real alloy's spins may be disordered. The mixing energy is taken from each end member's own lowest state, which for Pt3Pb has no moments.", "The structure is the supercell's average, in FePt3's symmetry, and the atoms lie up to 0.14 Å from its sites. A learned potential took the relaxation's first steps, and DFT finished it."]}, "run_times": {"this_property": ["r²SCAN single point, 9 runs: from 4 s (4 atoms, 686 k-points, light settings) to 11 s (8 atoms, 432 k-points, spin-polarised, light settings) on 4 vCPUs, summing to 79 s.", "r²SCAN single point, 3 runs (spin-polarised): from 13 s (16 atoms, 256 k-points, light settings) to 81 s (16 atoms, 864 k-points) on 16 vCPUs, summing to 2.0 min.", "r²SCAN relaxation (4 atoms, 686 k-points, spin-polarised, 5 steps): 7 s on 4 vCPUs (AMD EPYC).", "r²SCAN relaxation, 3 runs (spin-polarised, 5 steps): from 15 s (4 atoms, 3,456 k-points) to 44 s (8 atoms, 300 k-points) on 16 vCPUs, summing to 90 s.", "r²SCAN single point (4 atoms, 686 k-points, spin-polarised, light settings): 10 s on 4 vCPUs (AMD EPYC).", "r²SCAN single point with band energies (8 atoms, 1,728 k-points, bands at 175 k-points, spin-polarised): 30 s on 16 vCPUs (AMD EPYC).", "r²SCAN single point with density of states (8 atoms, 144 k-points, 1,152-point k-mesh for the density of states, spin-polarised): 19 s on 4 vCPUs (AMD EPYC).", "r²SCAN+SOC single point with density of states (8 atoms, 144 k-points, 1,152-point k-mesh for the density of states): 2.0 min on 16 vCPUs (Intel Xeon).", "The learned potential PET-MAD, first guess at the structure, which DFT may not use (4 atoms): 10 s on 4 vCPUs (AMD EPYC).", "r²SCAN single point, 6 runs: from 5 s (4 atoms, 686 k-points, light settings) to 29 s (8 atoms, 1,000 k-points, spin-polarised) on 4 vCPUs (AMD EPYC), summing to 63 s.", "r²SCAN single point (64 atoms, 5×5×5 k-mesh, spin-polarised): 13 min on 16 vCPUs (AMD EPYC).", "r²SCAN relaxation, 2 runs (4 atoms): 7 s (9×9×9 k-mesh, 5 steps) and 11 s (3,456 k-points, 2 steps) on 4 vCPUs (AMD EPYC).", "r²SCAN relaxation (64 atoms, 48 k-points, spin-polarised, 4 steps): 7.2 min on 16 vCPUs (AMD EPYC).", "r²SCAN single point with band energies, 3 runs (4 atoms, 686 k-points): from 5 s (bands at 5 k-points) to 13 s (bands at 385 k-points) on 4 vCPUs (AMD EPYC), summing to 27 s.", "The learned potential PET-OMat, relaxations of the shaken end members, with the choice of their supercell (64 atoms): 21 s on 4 vCPUs (AMD EPYC).", "icet and the learned potential PET-OMat, search for a special quasirandom structure, and its relaxation to start DFT from (64 atoms): 28 s on 4 vCPUs (AMD EPYC).", "Together these used 7.2 vCPU-hours.", "Of these, the runs added for a random alloy's supercell (methods run: r²SCAN, a learned potential) used 6.6 vCPU-hours.", "A calculation may also rest on runs that weren't added for it.", "Its runs, timed or not, include those on its pure end members."]}}